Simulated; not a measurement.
{"formula": "Na2NpTaN4", "space_group": "P2/m", "property": "magnetic ground state among collinear orders", "method": {"name": "r²SCAN", "program": "dft", "known_error": "On compounds of Ce, Yb and the actinides in our tests, it told rightly whether a magnet has a net moment or is an antiferromagnet in 29 of 41, and gave moments to 30 of 43 that have no magnetic order."}, "notes": ["The moments are spins alone, and a site's is that within a sphere whose radius is about 0.4 of its atom's shortest bond.", "A label such as N1 counts that element's sites, in the structure's order.", "The values with spin–orbit coupling rest on a further run, with no atom moved and the spins started along c. All the others leave it out. A small change in an actinide's spin doesn't show that the coupling matters little.", "A partly filled 5f shell has several states in r²SCAN, and a calculation can end in one that is up to 0.1 eV per atom above the lowest, with another gap and another ranking of the magnetic orders.", "The moments on neptunium are the spins alone, without the orbital moment, which opposes the spin and is usually as large or larger. The real moments on neptunium, and their order, may be quite different, or they may vanish.", "r²SCAN puts the filled 5f levels of neptunium too high and the empty ones too low, so the real gap may be much wider than r²SCAN's."], "caution": "Some of these results are doubtful; see the notes after them.", "structure": {"cell": {"a": 5.693, "b": 3.286, "c": 5.933, "beta": 107.67}, "sites": [["Na", "1a", 0, 0, 0], ["Na", "1e", 0.5, 0.5, 0], ["Np", "1f", 0, 0.5, 0.5], ["Ta", "1g", 0.5, 0, 0.5], ["N", "2m", 0.2519, 0, 0.6937], ["N", "2n", 0.278, 0.5, 0.3123]], "relaxed_in": "r²SCAN", "starting_structure": "a calculated one from the Alexandria database"}, "values": {"magnetic_order": "antiferromagnetic", "kind_of_order_is_decided_in_this_method": true, "net_moment_μB_per_formula_unit": 0.0, "site_moments_μB": {"Np": [1.89, -1.89], "N1": [0.06, -0.06], "N2": [0.06, -0.06]}, "with_spin_orbit": {"sizes_of_spin_moments_μB": {"Np": 1.73}}, "without_it_on_the_same_k_points": {"sizes_of_spin_moments_μB": {"Np": 1.89}}, "list_of_orders": [{"order": "parallel spins", "energy_meV_per_magnetic_atom": 0}, {"order": "spins opposed in none of the Np–Np pairs at 3.30 Å, none at 5.67 Å and all at 5.94 Å", "energy_meV_per_magnetic_atom": 0.1}, {"order": "the ground state's order (spins opposed in none of the Np–Np pairs at 3.30 Å, all at 5.67 Å and none at 5.94 Å)", "energy_meV_per_magnetic_atom": 8.0}, {"order": "spins opposed in none of the Np–Np pairs at 3.30 Å, all at 5.67 Å and all at 5.94 Å", "energy_meV_per_magnetic_atom": 8.4}, {"order": "spins opposed in all of the Np–Np pairs at 3.30 Å, none at 5.67 Å and all at 5.94 Å", "energy_meV_per_magnetic_atom": 28}]}, "ground_state": {"method": "r²SCAN", "program": "dft", "energy_above_hull_meV_per_atom": null}, "notes_on_the_results": {"notes": ["A run with spin–orbit coupling can settle in several states, so it was started both afresh and from the saved density of a run without the coupling. The start from the density gives the values with the coupling, since it ended 61 meV per Np atom below the fresh start, which had no gap, or one under 0.05 eV. These starts can't rule out a still lower state. Each run that read the density was on the DFT code, and its time includes a repeat of the run that saved it.", "By their coarse meshes of k-points, the list's energies can be several meV off.", "Spins are parallel out to 3.29 Å, and opposed in all of the Np–Np pairs at 5.69 Å and in none at 5.93 Å. The spins form alternating (100) layers, 5.4 Å apart.", "This is the lowest state found from 11 collinear starts. The list's distances and energies, per Np, are from rougher runs with fewer k-points, on the structure relaxed from parallel spins. With the two compared states relaxed and with the full k-points, this state lies 5.0 meV per Np below parallel spins. The list leaves out further states, from +16.9 up. In the list, the states at 0 and +0.1 are metals."]}}